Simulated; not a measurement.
{"formula": "LiTaCoGa", "space_group": "F-43m", "property": "effective masses", "method": {"name": "r²SCAN without spin–orbit coupling or phonons, as the bare bands' conductivity masses, averaged over each edge's carriers at 300 K", "program": "The DFT code and BoltzTraP2 26.3.1", "known_error": "We have no test on the edges of a gap that may lie between d levels, whose masses depend strongly on the functional."}, "notes": ["The distance to the next band is the least at one k-point, among the states within 0.1 eV of the edge.", "Spin–orbit coupling on its heavy atoms can change the masses markedly.", "The remaining notes are on the crystal's structure and ground state.", "r²SCAN puts the magnetic metals Cr, Fe and Co too low in energy beside many of their compounds, so one that has been made can seem unstable, most of all where that element is among its competing phases.", "In an intermetallic compound, boride, carbide or silicide of a transition metal, the gap in r²SCAN can be too wide as well as too narrow.", "With spin–orbit coupling a gap in r²SCAN is usually too narrow, so it needn't be nearer the real one than the gap without."], "structure": {"cell": {"a": 5.871}, "sites": [["Li", "4a", 0, 0, 0], ["Ta", "4c", 0.25, 0.25, 0.25], ["Co", "4b", 0.5, 0.5, 0.5], ["Ga", "4d", 0.75, 0.75, 0.75]], "relaxed_in": "r²SCAN", "starting_structure": "a calculated one from the Open Quantum Materials Database"}, "values": {"electron_mass_mₑ": 3.0, "electron_density_of_states_mass_mₑ": 7.0, "effective_density_of_conduction_states_at_300_K_per_cm3": 4.7e+20, "conduction_bottom_at": "X", "distance_to_the_next_conduction_band_eV": 0.34, "hole_mass_mₑ": 0.54, "hole_density_of_states_mass_mₑ": 1.8, "effective_density_of_valence_states_at_300_K_per_cm3": 5.9e+19, "valence_top_at": "W", "distance_to_the_next_valence_band_eV": 1.19}, "ground_state": {"method": "r²SCAN", "program": "dft", "energy_above_hull_meV_per_atom": 45, "magnetic_order": "none"}, "run_times": {"this_property": ["r²SCAN single point with band energies, 6 runs (4 atoms, 6×6×6 k-mesh): from 6 s (bands at 45 k-points) to 18 s (bands at 320 k-points) on 4 vCPUs (Intel Xeon), summing to 69 s.", "BoltzTraP2, band interpolation and Boltzmann transport (4 atoms, 4 bands, 414 irreducible k-points): 46 s on 4 vCPUs (AMD EPYC).", "Together these used 7.7 vCPU-minutes."]}}